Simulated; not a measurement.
{"formula": "Ge2VO6", "space_group": "C2/c", "property": "a calculation that gave no result", "of": {"calculation": "magnetocrystalline anisotropy", "settings": {"functional": "r2SCAN", "self-consistent": false}}, "method": {"name": "magnetocrystalline anisotropy, for the crystal as relaxed in r²SCAN+U (U = 1 eV on V)", "program": "dft"}, "notes": ["The remaining notes are on the crystal's structure and ground state.", "r²SCAN+U can choose the wrong magnetic order, or give one to a crystal that really has none.", "A U can give moments to a compound with one d electron that really has none, as it does the metal SrVO₃, and VO₂, whose ions really pair."], "caution": "The crystal's structure or ground state is in some doubt; see the notes after the results.", "structure": {"cell": {"a": 9.955, "b": 8.81, "c": 5.516, "beta": 110.53}, "sites": [["Ge", "8f", 0.2036, 0.088, 0.2658], ["V", "4e", 0, 0.3989, 0.25], ["O", "8f", 0.1067, 0.4307, 0.6153], ["O", "8f", 0.1327, 0.0221, 0.9511], ["O", "8f", 0.1455, 0.2762, 0.2422]], "relaxed_in": "r²SCAN+U (U = 1 eV on V)", "starting_structure": "a calculated one from the Alexandria database"}, "ground_state": {"method": "r²SCAN+U", "program": "dft", "energy_above_hull_meV_per_atom": 97, "magnetic_order": "ferromagnetic"}, "notes_on_the_results": {"notes": ["The anisotropy is not settled, since second variation couldn't be solved, and self-consistent runs alone aren't made for an order of so low a symmetry. The finest k-mesh has 75 points, with a smearing of 0.05 eV.", "The remaining notes are on the crystal's structure and ground state.", "The crystal lies 97 meV per atom above another structure of this formula, one from our own calculations in space group P4_2/mnm."]}, "run_times": {"this_calculation": ["r²SCAN single point with force-theorem magnetic anisotropy, stopped by an error (18 atoms, 36 k-points, spin-polarised): 21 s on 16 vCPUs (Intel Xeon).", "r²SCAN single point (18 atoms, 36 k-points, spin-polarised): 30 s on 4 vCPUs (AMD EPYC).", "r²SCAN single point (18 atoms, 75 k-points, spin-polarised): 18 s on 16 vCPUs (AMD EPYC).", "pymatgen, Ewald sums of magnetic dipoles: 1 s on 4 vCPUs (Intel Xeon).", "Together these used 12 vCPU-minutes."]}}